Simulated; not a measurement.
{"material": "Na on In₂AsP(001)", "family": "semiconductors under one contact", "design": {"semiconductor": "In2AsP", "face": "(001)", "contact": "Na"}, "name": "Na on In₂AsP(001)", "semiconductor": "In2AsP", "semiconductor_face": "(001)", "contact": "Na", "contact_structure": "bcc", "contact_space_group": "Im-3m", "spin": "none, so any magnetic order is left out", "terminating_element": null, "segregated_element": null, "method": "Periodic cells of alternating semiconductor and contact, each with two interfaces and its own orientation of the contact, which takes the strain. The learned potential PET-MAD chose each cell's endings and arrangement. Our DFT code then relaxed all but the semiconductor's middle in r²SCAN (PAW, 480 eV). A barrier joins r²SCAN's Fermi level to the bulk's HSE06 band edges through the electrostatic potential in that middle, with spin–orbit coupling in the valence edge. It and the interface energy are means of the cell's two interfaces. The interface energy is against the bulk semiconductor and the strained contact, whose strain energy is the learned potential's, at the chemical potentials given, which are in the middle of any range that is left free, and against the pure element for any added atoms. That with no reservoir has each cell at the potentials that favour it least, of those that the two crystals allow with the difference between the two mixed elements held as given. A relaxation has settled once its forces are under 0.12 eV/Å and the next step promises under 0.03 eV, or once they are under 0.35 eV/Å and two steps have gained under 0.03 eV.", "check_against_measurements": {"summary": "The calculated electron barriers were compared with 84 published values, for cleanly laid metals and a few silicides on 16 semiconductors, and their difference between two semiconductors under one contact was 0.42 eV off (root mean square), or 0.38 eV without two partly finished cases. Diamond, SiC, GaN and ZnO were then set aside, as their barriers had been 0.6 to 1.2 eV off in separate checks of changing the contact, and on the other eleven it was 0.30 eV off, against 0.58 eV for predicting none, with barriers that were 0.16 eV too low on average, and nearly 0.4 eV on ZnS, ZnTe and CdTe. The difference between two contacts on one III–V crystal was worse than predicting none, and so was that between two nitrides or other such compounds on Si or Ge. On Ge, counting a later comparison, six of the seven contacts that were calculated under 0.35 eV measure 0.49 to 0.60. The ordered alloys, InAs, GaSb, AlSb, AlP, BP, BAs, BeTe, CdSe, the polar faces of CdS, compound contacts on any of these but Si and Ge, hole barriers, interface energies and the effect of changing the face are unchecked.", "properties": {"electron barrier": {"bar": "missed, with an error in a change of 0.42 eV, against a bar of 0.40 and 1.50 for predicting no change, once two partly finished cases are counted", "least_change_taken_as_resolved": "0.45 eV"}}, "failed": {"a barrier's change between two contacts on one III–V crystal": "an error in a change of 0.22 eV, against a bar of 0.40 and 0.17 for predicting no change", "a barrier's change between two nitrides or other such compounds on Si or Ge": "an error in a change of 0.36 eV, against a bar of 0.40 and 0.26 for predicting no change"}}, "notes": ["arsenic's chemical potential is against its layers as r²SCAN relaxed them, which lie much further apart than in grey arsenic", "every interface is clean and at 0 K; the search lets the outer 3 to 4 Å of each crystal mix, which for a reactive metal can take up most or all of the contact, as that may be only 11 Å thick", "the search is short and can miss the lowest arrangement, and the barriers have no image lowering or band bending", "the k-mesh is shifted to leave out the zone's centre, so states at a band's very edge aren't sampled; a negative barrier means that the Fermi level lies in the band, and its size is rough", "VASP supplied the band edges' small steps from the k-mesh to the true extrema, and the spin–orbit shift", "the two mixed elements' chemical potentials differ as the energies of formation of InAs and InP do, or as nearly as the contact allows", "In₂AsP is an ordered crystal, which stands for the alloy with equal parts"], "caution": "Some of these results are doubtful; see the notes after them.", "electron_barrier_eV": -0.29, "hole_barrier_eV": 1.04, "hse06_band_gap_eV": 0.75, "interface_energy_J_per_m2": -0.69, "interface_energy_with_no_reservoir_J_per_m2": -0.46, "values_are": "means over the cells", "cells_without_a_result": 0, "barrier_standard_error_eV": 0.19, "barrier_standard_error_is": "from these cells' scatter", "chemical_potentials_against_the_elements_eV": {"In": -0.37, "As": -0.39, "P": -0.37, "Na": 0.0}, "cells": [{"contact_face": "(100)", "contact_strains_percent": [0.6, 0.6], "area_angstrom2": 90.2, "formula": "As24In43Na33P26", "electron_barrier_eV": -0.54, "hole_barrier_eV": 1.29, "interface_energy_J_per_m2": -0.75, "rough_electron_barriers_at_the_semiconductors_upper_and_lower_faces_from_the_field_in_its_middle_eV": [-0.41, -0.68], "k_mesh": [4, 4, 1], "largest_force_eV_per_angstrom": 0.077, "relaxation_settled": true, "thickest_mixed_layer_angstrom": 4.6, "contact_atoms": 33, "contact_atoms_over_3.6_angstrom_from_the_semiconductors": 1, "structure_from_the_learned_potential": {"lattice_angstrom": [[-8.495, 4.248, 0.0], [-4.247, -8.496, 0.0], [1.769, -4.683, 37.029]], "species": ["P", "Na", "Na", "Na", "Na", "Na", "P", "P", "P", "P", "Na", "P", "Na", "In", "In", "Na", "In", "In", "Na", "As", "As", "As", "As", "As", "In", "In", "In", "In", "In", "P", "P", "P", "P", "P", "In", "In", "In", "In", "In", "As", "As", "As", "As", "As", "In", "In", "In", "In", "In", "P", "P", "P", "P", "P", "In", "In", "In", "In", "In", "As", "As", "As", "As", "As", "In", "In", "In", "In", "In", "P", "P", "P", "P", "P", "In", "In", "In", "In", "In", "As", "As", "As", "As", "As", "In", "In", "In", "In", "In", "P", "P", "P", "P", "P", "Na", "Na", "In", "In", "In", "In", "Na", "Na", "Na", "As", "Na", "Na", "As", "Na", "As", "As", "Na", "Na", "Na", "Na", "Na", "Na", "Na", "Na", "Na", "Na", "Na", "Na", "Na", "Na", "Na", "Na"], "cartesian_positions_angstrom": [[-8.267, -2.77, -15.718], [-5.148, -0.152, -15.705], [-9.917, -0.871, -13.82], [-10.551, -4.225, -14.458], [-6.186, -7.872, -14.769], [-6.26, -4.67, -14.748], [-8.82, 2.605, -14.2], [-7.44, -2.322, -13.69], [-4.33, 1.964, -13.845], [-4.044, -6.156, -13.851], [-6.992, 0.652, -13.531], [-5.124, -2.172, -13.622], [-2.46, -2.157, -12.612], [-12.774, -3.951, -12.355], [-8.324, -4.591, -12.194], [-8.45, -1.74, -11.087], [-4.445, -4.358, -12.05], [-4.374, 0.094, -12.041], [-8.42, 1.837, -11.138], [-10.605, -4.223, -10.714], [-2.088, -0.012, -10.626], [-2.161, -4.248, -10.658], [-6.41, 0.056, -10.459], [-6.445, -4.304, -10.398], [-6.312, 2.185, -8.917], [-10.684, -2.111, -8.977], [-6.379, -6.452, -8.912], [-6.324, -2.067, -8.883], [-2.167, -2.186, -8.944], [-8.495, -6.372, -7.501], [-8.495, -2.124, -7.501], [-4.247, -6.372, -7.501], [-4.247, -2.124, -7.501], [-8.495, 2.124, -7.501], [-8.495, -4.248, -6.048], [-8.495, 0.0, -6.048], [-4.247, -4.248, -6.048], [-4.247, 0.0, -6.048], [0.0, 0.0, -6.048], [-10.618, -4.248, -4.501], [-10.618, 0.0, -4.501], [-6.371, -4.248, -4.501], [-6.371, 0.0, -4.501], [-2.124, 0.0, -4.501], [-6.371, 2.124, -2.952], [-10.618, -2.124, -2.952], [-6.371, -6.372, -2.952], [-6.371, -2.124, -2.952], [-2.124, -2.124, -2.952], [-8.495, -6.372, -1.5], [-8.495, -2.124, -1.5], [-4.247, -6.372, -1.5], [-4.247, -2.124, -1.5], [-8.495, 2.124, -1.5], [-8.495, -4.248, -0.047], [-8.495, 0.0, -0.047], [-4.247, -4.248, -0.047], [-4.247, 0.0, -0.047], [0.0, 0.0, -0.047], [-10.618, -4.248, 1.5], [-10.618, 0.0, 1.5], [-6.371, -4.248, 1.5], [-6.371, 0.0, 1.5], [-2.124, 0.0, 1.5], [-6.371, 2.124, 3.048], [-10.618, -2.124, 3.048], [-6.371, -6.372, 3.048], [-6.371, -2.124, 3.048], [-2.124, -2.124, 3.048], [-8.495, -6.372, 4.501], [-8.495, -2.124, 4.501], [-4.247, -6.372, 4.501], [-4.247, -2.124, 4.501], [-8.495, 2.124, 4.501], [-8.495, -4.248, 5.954], [-8.495, 0.0, 5.954], [-4.247, -4.248, 5.954], [-4.247, 0.0, 5.954], [0.0, 0.0, 5.954], [-10.618, -4.248, 7.501], [-10.618, 0.0, 7.501], [-6.371, -4.248, 7.501], [-6.371, 0.0, 7.501], [-2.124, 0.0, 7.501], [-6.306, 2.161, 9.013], [-10.623, -2.118, 9.035], [-6.412, -6.318, 9.068], [-6.332, -2.197, 9.046], [-2.214, -2.154, 9.01], [-8.504, 2.187, 10.434], [-4.248, -6.291, 10.566], [-8.49, -2.141, 10.569], [-4.24, 2.159, 10.69], [-4.27, -2.204, 10.656], [-5.965, 0.023, 11.246], [-2.571, -0.204, 11.43], [-8.988, 0.093, 11.826], [-12.263, -4.181, 11.907], [-9.389, -4.233, 11.96], [-3.384, -4.23, 12.039], [-6.064, -5.864, 12.804], [-6.507, -2.719, 12.765], [-4.586, 1.441, 13.58], [-7.169, -0.072, 14.048], [-1.47, -2.963, 14.505], [-9.609, -1.77, 14.172], [-1.336, -0.042, 14.106], [-7.15, 2.864, 14.355], [-8.677, -4.43, 14.607], [-4.22, -4.19, 14.651], [-6.536, -5.969, 15.872], [-3.717, -6.906, 15.586], [-4.024, -1.314, 14.56], [-6.811, -2.647, 15.868], [-6.524, 0.595, 16.832], [-9.47, -0.721, 18.429], [-3.927, -3.678, 17.55], [-7.766, -8.03, 18.524], [-6.268, -1.714, 20.014], [-9.574, -4.411, 17.429], [-9.196, 2.928, 17.304], [-2.433, -1.873, 20.391], [-6.812, -5.01, 19.814], [-6.153, 2.039, 20.269], [-9.484, -2.987, 21.223], [-4.261, -7.356, 19.46]]}, "structure_relaxed_in_r2scan": {"lattice_angstrom": [[-8.495, 4.248, 0.0], [-4.247, -8.496, 0.0], [1.831, -4.646, 37.136]], "species": ["P", "Na", "Na", "Na", "Na", "Na", "P", "P", "P", "P", "Na", "P", "Na", "In", "In", "Na", "In", "In", "Na", "As", "As", "As", "As", "As", "In", "In", "In", "In", "In", "P", "P", "P", "P", "P", "In", "In", "In", "In", "In", "As", "As", "As", "As", "As", "In", "In", "In", "In", "In", "P", "P", "P", "P", "P", "In", "In", "In", "In", "In", "As", "As", "As", "As", "As", "In", "In", "In", "In", "In", "P", "P", "P", "P", "P", "In", "In", "In", "In", "In", "As", "As", "As", "As", "As", "In", "In", "In", "In", "In", "P", "P", "P", "P", "P", "Na", "Na", "In", "In", "In", "In", "Na", "Na", "Na", "As", "Na", "Na", "As", "Na", "As", "As", "Na", "Na", "Na", "Na", "Na", "Na", "Na", "Na", "Na", "Na", "Na", "Na", "Na", "Na", "Na", "Na"], "cartesian_positions_angstrom": [[-8.179, -2.76, -15.786], [-5.217, -0.226, -15.805], [-9.875, -0.888, -14.049], [-10.524, -4.287, -14.606], [-6.172, -7.869, -14.861], [-6.248, -4.673, -14.771], [-8.831, 2.604, -14.214], [-7.45, -2.37, -13.714], [-4.321, 1.946, -13.868], [-4.022, -6.131, -13.846], [-6.982, 0.661, -13.546], [-5.117, -2.15, -13.572], [-2.444, -2.172, -12.65], [-12.752, -3.957, -12.401], [-8.35, -4.602, -12.238], [-8.478, -1.748, -11.162], [-4.457, -4.343, -12.059], [-4.352, 0.073, -12.076], [-8.444, 1.836, -11.148], [-10.606, -4.226, -10.688], [-2.076, -0.027, -10.61], [-2.171, -4.241, -10.632], [-6.414, 0.061, -10.48], [-6.467, -4.304, -10.405], [-6.312, 2.184, -8.941], [-10.684, -2.121, -8.989], [-6.375, -6.46, -8.943], [-6.326, -2.069, -8.922], [-2.17, -2.178, -8.954], [-8.495, -6.372, -7.501], [-8.495, -2.124, -7.501], [-4.247, -6.372, -7.501], [-4.247, -2.124, -7.501], [-8.495, 2.124, -7.501], [-8.495, -4.248, -6.048], [-8.495, 0.0, -6.048], [-4.247, -4.248, -6.048], [-4.247, 0.0, -6.048], [0.0, 0.0, -6.048], [-10.618, -4.248, -4.501], [-10.618, 0.0, -4.501], [-6.371, -4.248, -4.501], [-6.371, 0.0, -4.501], [-2.124, 0.0, -4.501], [-6.371, 2.124, -2.952], [-10.618, -2.124, -2.952], [-6.371, -6.372, -2.952], [-6.371, -2.124, -2.952], [-2.124, -2.124, -2.952], [-8.495, -6.372, -1.5], [-8.495, -2.124, -1.5], [-4.247, -6.372, -1.5], [-4.247, -2.124, -1.5], [-8.495, 2.124, -1.5], [-8.495, -4.248, -0.047], [-8.495, 0.0, -0.047], [-4.247, -4.248, -0.047], [-4.247, 0.0, -0.047], [0.0, 0.0, -0.047], [-10.618, -4.248, 1.5], [-10.618, 0.0, 1.5], [-6.371, -4.248, 1.5], [-6.371, 0.0, 1.5], [-2.124, 0.0, 1.5], [-6.371, 2.124, 3.048], [-10.618, -2.124, 3.048], [-6.371, -6.372, 3.048], [-6.371, -2.124, 3.048], [-2.124, -2.124, 3.048], [-8.495, -6.372, 4.501], [-8.495, -2.124, 4.501], [-4.247, -6.372, 4.501], [-4.247, -2.124, 4.501], [-8.495, 2.124, 4.501], [-8.495, -4.248, 5.954], [-8.495, 0.0, 5.954], [-4.247, -4.248, 5.954], [-4.247, 0.0, 5.954], [0.0, 0.0, 5.954], [-10.618, -4.248, 7.501], [-10.618, 0.0, 7.501], [-6.371, -4.248, 7.501], [-6.371, 0.0, 7.501], [-2.124, 0.0, 7.501], [-6.309, 2.16, 9.033], [-10.622, -2.12, 9.058], [-6.418, -6.317, 9.09], [-6.33, -2.198, 9.054], [-2.208, -2.152, 9.021], [-8.507, 2.19, 10.42], [-4.248, -6.292, 10.551], [-8.49, -2.133, 10.546], [-4.25, 2.151, 10.673], [-4.265, -2.193, 10.625], [-5.978, 0.014, 11.256], [-2.569, -0.208, 11.459], [-8.978, 0.088, 11.843], [-12.27, -4.189, 11.932], [-9.37, -4.227, 11.964], [-3.388, -4.217, 12.043], [-6.014, -5.857, 12.886], [-6.486, -2.718, 12.822], [-4.573, 1.418, 13.606], [-7.171, -0.054, 14.018], [-1.437, -2.96, 14.545], [-9.62, -1.756, 14.248], [-1.314, -0.024, 14.108], [-7.104, 2.887, 14.452], [-8.632, -4.415, 14.554], [-4.197, -4.186, 14.612], [-6.581, -6.011, 15.943], [-3.708, -6.864, 15.683], [-3.99, -1.302, 14.753], [-6.802, -2.646, 15.919], [-6.575, 0.616, 16.867], [-9.491, -0.725, 18.478], [-3.98, -3.668, 17.577], [-7.842, -8.012, 18.614], [-6.316, -1.799, 20.034], [-9.548, -4.392, 17.464], [-9.336, 3.076, 17.166], [-2.371, -1.897, 20.401], [-6.78, -5.07, 19.714], [-6.208, 2.103, 20.288], [-9.482, -2.997, 21.279], [-4.195, -7.334, 19.365]]}}, {"contact_face": "(100)", "contact_strains_percent": [0.6, 0.6], "area_angstrom2": 36.1, "formula": "As11In17Na13P9", "electron_barrier_eV": 0.09, "hole_barrier_eV": 0.66, "interface_energy_J_per_m2": -0.69, "rough_electron_barriers_at_the_semiconductors_upper_and_lower_faces_from_the_field_in_its_middle_eV": [-0.33, 0.52], "depth_of_the_deepest_atom_whose_bonding_differs_from_the_bulks_angstrom": 4.5, "k_mesh": [4, 4, 1], "largest_force_eV_per_angstrom": 0.031, "relaxation_settled": true, "thickest_mixed_layer_angstrom": 4.9, "contact_atoms": 13, "contact_atoms_over_3.6_angstrom_from_the_semiconductors": 0, "structure_from_the_learned_potential": {"lattice_angstrom": [[4.247, 4.248, 0.0], [-4.247, 4.248, 0.0], [-0.255, -1.591, 38.104]], "species": ["P", "Na", "As", "Na", "Na", "In", "Na", "As", "As", "In", "In", "P", "P", "In", "In", "As", "As", "In", "In", "P", "P", "In", "In", "As", "As", "In", "In", "P", "P", "In", "In", "As", "As", "In", "In", "P", "P", "Na", "In", "In", "Na", "Na", "As", "As", "Na", "Na", "Na", "Na", "Na", "Na"], "cartesian_positions_angstrom": [[1.669, 2.258, -15.825], [1.069, 5.169, -14.864], [-0.265, 2.157, -14.366], [-2.357, 4.301, -13.621], [2.857, 3.301, -13.24], [0.133, 5.152, -11.802], [-0.043, 1.918, -11.418], [-2.165, 4.25, -10.646], [2.266, 4.214, -10.543], [2.138, 2.084, -8.96], [2.102, 6.392, -8.972], [0.0, 6.372, -7.501], [0.0, 2.124, -7.501], [0.0, 0.0, -6.048], [0.0, 4.248, -6.048], [2.124, 4.248, -4.501], [-2.124, 4.248, -4.501], [2.124, 2.124, -2.952], [2.124, 6.372, -2.952], [0.0, 6.372, -1.5], [0.0, 2.124, -1.5], [0.0, 0.0, -0.047], [0.0, 4.248, -0.047], [2.124, 4.248, 1.5], [-2.124, 4.248, 1.5], [2.124, 2.124, 3.048], [2.124, 6.372, 3.048], [0.0, 6.372, 4.501], [0.0, 2.124, 4.501], [0.0, 0.0, 5.954], [0.0, 4.248, 5.954], [2.124, 4.248, 7.501], [-2.124, 4.248, 7.501], [2.088, 2.153, 9.037], [2.105, 6.346, 9.04], [-0.031, 2.064, 10.613], [-0.016, 6.362, 10.594], [-2.089, 4.295, 11.304], [0.844, 4.198, 11.916], [3.682, 4.126, 12.425], [1.275, 1.934, 14.152], [1.661, 6.415, 13.918], [-0.581, 4.338, 14.336], [1.256, 4.396, 16.116], [-0.726, 6.674, 16.4], [-1.057, 2.526, 16.761], [1.029, 4.535, 18.974], [-3.122, 4.772, 19.458], [-0.727, 6.983, 21.619], [-1.342, 2.269, 21.423]]}, "structure_relaxed_in_r2scan": {"lattice_angstrom": [[4.247, 4.248, 0.0], [-4.247, 4.248, 0.0], [-0.226, -1.559, 38.13]], "species": ["P", "Na", "As", "Na", "Na", "In", "Na", "As", "As", "In", "In", "P", "P", "In", "In", "As", "As", "In", "In", "P", "P", "In", "In", "As", "As", "In", "In", "P", "P", "In", "In", "As", "As", "In", "In", "P", "P", "Na", "In", "In", "Na", "Na", "As", "As", "Na", "Na", "Na", "Na", "Na", "Na"], "cartesian_positions_angstrom": [[1.672, 2.286, -15.849], [1.064, 5.16, -14.842], [-0.284, 2.126, -14.383], [-2.359, 4.304, -13.598], [2.862, 3.292, -13.231], [0.134, 5.147, -11.796], [-0.042, 1.916, -11.396], [-2.158, 4.255, -10.64], [2.262, 4.21, -10.54], [2.141, 2.088, -8.956], [2.106, 6.395, -8.969], [0.0, 6.372, -7.501], [0.0, 2.124, -7.501], [0.0, 0.0, -6.048], [0.0, 4.248, -6.048], [2.124, 4.248, -4.501], [-2.124, 4.248, -4.501], [2.124, 2.124, -2.952], [2.124, 6.372, -2.952], [0.0, 6.372, -1.5], [0.0, 2.124, -1.5], [0.0, 0.0, -0.047], [0.0, 4.248, -0.047], [2.124, 4.248, 1.5], [-2.124, 4.248, 1.5], [2.124, 2.124, 3.048], [2.124, 6.372, 3.048], [0.0, 6.372, 4.501], [0.0, 2.124, 4.501], [0.0, 0.0, 5.954], [0.0, 4.248, 5.954], [2.124, 4.248, 7.501], [-2.124, 4.248, 7.501], [2.108, 2.147, 9.038], [2.124, 6.346, 9.04], [-0.01, 2.047, 10.614], [0.002, 6.369, 10.591], [-2.078, 4.278, 11.262], [0.828, 4.199, 11.903], [3.703, 4.138, 12.396], [1.273, 1.95, 14.115], [1.626, 6.398, 13.917], [-0.616, 4.324, 14.317], [1.185, 4.398, 16.187], [-0.748, 6.683, 16.373], [-1.042, 2.482, 16.717], [1.079, 4.522, 18.99], [-3.088, 4.85, 19.504], [-0.719, 7.019, 21.667], [-1.316, 2.28, 21.482]]}}, {"contact_face": "(110)", "contact_strains_percent": [0.6, -5.2], "area_angstrom2": 72.2, "formula": "As21In35Na32P19", "electron_barrier_eV": -0.41, "hole_barrier_eV": 1.17, "interface_energy_J_per_m2": -0.62, "rough_electron_barriers_at_the_semiconductors_upper_and_lower_faces_from_the_field_in_its_middle_eV": [-0.54, -0.29], "k_mesh": [4, 2, 1], "largest_force_eV_per_angstrom": 0.105, "relaxation_settled": true, "thickest_mixed_layer_angstrom": 4.7, "contact_atoms": 32, "contact_atoms_over_3.6_angstrom_from_the_semiconductors": 8, "structure_from_the_learned_potential": {"lattice_angstrom": [[4.247, 4.248, 0.0], [-8.495, 8.496, 0.0], [-2.731, -1.819, 41.436]], "species": ["P", "P", "P", "Na", "Na", "In", "Na", "Na", "In", "In", "Na", "Na", "Na", "As", "As", "As", "As", "In", "In", "In", "In", "P", "P", "P", "P", "In", "In", "In", "In", "As", "As", "As", "As", "In", "In", "In", "In", "P", "P", "P", "P", "In", "In", "In", "In", "As", "As", "As", "As", "In", "In", "In", "In", "P", "P", "P", "P", "In", "In", "In", "In", "As", "As", "As", "As", "In", "In", "In", "In", "P", "P", "P", "P", "In", "In", "In", "In", "Na", "As", "As", "As", "As", "Na", "Na", "Na", "Na", "Na", "Na", "As", "Na", "Na", "Na", "Na", "Na", "Na", "Na", "Na", "Na", "Na", "Na", "Na", "Na", "Na", "Na", "Na", "Na", "Na"], "cartesian_positions_angstrom": [[-3.995, 11.106, -15.4], [-0.589, 8.895, -14.388], [0.109, 4.221, -14.546], [2.032, 6.845, -13.931], [-2.25, 5.887, -13.735], [-3.314, 8.823, -14.123], [-6.036, 7.302, -13.572], [2.524, 3.198, -13.46], [-0.173, 7.83, -12.003], [0.076, 5.006, -12.001], [0.023, 1.82, -11.37], [-4.22, 10.517, -11.188], [-4.213, 6.694, -11.19], [-2.184, 8.594, -10.533], [-6.392, 8.488, -10.697], [-2.147, 4.277, -10.64], [2.186, 4.177, -10.641], [-2.088, 6.445, -8.94], [-2.112, 10.744, -8.905], [2.102, 2.022, -8.94], [2.096, 6.326, -8.982], [0.0, 6.372, -7.501], [-4.247, 6.372, -7.501], [-4.247, 10.62, -7.501], [0.0, 2.124, -7.501], [0.0, 8.496, -6.048], [-4.247, 8.496, -6.048], [0.0, 0.0, -6.048], [0.0, 4.248, -6.048], [-2.124, 8.496, -4.501], [-6.371, 8.496, -4.501], [2.124, 4.248, -4.501], [-2.124, 4.248, -4.501], [-2.124, 6.372, -2.952], [-2.124, 10.62, -2.952], [2.124, 2.124, -2.952], [2.124, 6.372, -2.952], [0.0, 6.372, -1.5], [-4.247, 6.372, -1.5], [-4.247, 10.62, -1.5], [0.0, 2.124, -1.5], [0.0, 8.496, -0.047], [-4.247, 8.496, -0.047], [0.0, 0.0, -0.047], [0.0, 4.248, -0.047], [-2.124, 8.496, 1.5], [-6.371, 8.496, 1.5], [2.124, 4.248, 1.5], [-2.124, 4.248, 1.5], [-2.124, 6.372, 3.048], [-2.124, 10.62, 3.048], [2.124, 2.124, 3.048], [2.124, 6.372, 3.048], [0.0, 6.372, 4.501], [-4.247, 6.372, 4.501], [-4.247, 10.62, 4.501], [0.0, 2.124, 4.501], [0.0, 8.496, 5.954], [-4.247, 8.496, 5.954], [0.0, 0.0, 5.954], [0.0, 4.248, 5.954], [-2.124, 8.496, 7.501], [-6.371, 8.496, 7.501], [2.124, 4.248, 7.501], [-2.124, 4.248, 7.501], [-2.075, 6.371, 9.051], [-2.034, 10.628, 9.005], [2.052, 2.121, 9.029], [2.047, 6.367, 9.03], [-4.207, 10.642, 10.326], [-0.116, 2.058, 10.478], [-4.202, 6.437, 10.581], [0.024, 6.315, 10.672], [-4.277, 12.631, 11.867], [-4.206, 8.733, 11.948], [-4.244, 4.322, 12.12], [-0.047, 4.006, 12.119], [-2.093, 6.468, 12.386], [-6.388, 9.127, 13.431], [2.116, 3.116, 13.555], [-2.188, 8.935, 13.772], [-2.148, 4.177, 13.898], [2.846, 5.658, 14.444], [-4.228, 6.716, 14.74], [-3.579, 11.426, 15.061], [-0.42, 7.07, 15.128], [-0.098, 3.618, 15.973], [-6.24, 10.087, 16.235], [-0.377, 0.781, 17.09], [-2.043, 8.815, 18.012], [-5.473, 8.019, 19.056], [-4.515, 11.532, 19.046], [0.479, 2.268, 19.376], [1.408, 5.869, 18.372], [-2.529, 5.264, 18.386], [-3.242, 9.978, 21.799], [-6.898, 9.457, 22.736], [2.34, 4.45, 21.805], [-1.317, 3.844, 21.884], [-0.534, 7.286, 21.159], [-3.919, 6.352, 21.656], [-4.96, 11.712, 25.384], [-0.329, 2.42, 25.063], [0.579, 5.93, 24.384], [-2.9, 4.899, 25.218], [-2.018, 8.525, 24.846], [-4.972, 7.711, 24.576]]}, "structure_relaxed_in_r2scan": {"lattice_angstrom": [[4.247, 4.248, 0.0], [-8.495, 8.496, 0.0], [-2.745, -1.807, 41.578]], "species": ["P", "P", "P", "Na", "Na", "In", "Na", "Na", "In", "In", "Na", "Na", "Na", "As", "As", "As", "As", "In", "In", "In", "In", "P", "P", "P", "P", "In", "In", "In", "In", "As", "As", "As", "As", "In", "In", "In", "In", "P", "P", "P", "P", "In", "In", "In", "In", "As", "As", "As", "As", "In", "In", "In", "In", "P", "P", "P", "P", "In", "In", "In", "In", "As", "As", "As", "As", "In", "In", "In", "In", "P", "P", "P", "P", "In", "In", "In", "In", "Na", "As", "As", "As", "As", "Na", "Na", "Na", "Na", "Na", "Na", "As", "Na", "Na", "Na", "Na", "Na", "Na", "Na", "Na", "Na", "Na", "Na", "Na", "Na", "Na", "Na", "Na", "Na", "Na"], "cartesian_positions_angstrom": [[-3.958, 11.173, -15.429], [-0.568, 8.882, -14.331], [0.092, 4.246, -14.515], [1.941, 6.897, -14.028], [-2.226, 5.972, -13.842], [-3.359, 8.868, -14.238], [-6.023, 7.309, -13.64], [2.51, 3.186, -13.53], [-0.178, 7.844, -11.962], [0.059, 5.003, -12.004], [0.005, 1.819, -11.413], [-4.208, 10.48, -11.242], [-4.206, 6.709, -11.263], [-2.2, 8.574, -10.483], [-6.404, 8.481, -10.689], [-2.149, 4.27, -10.607], [2.193, 4.171, -10.64], [-2.096, 6.431, -8.941], [-2.107, 10.739, -8.918], [2.103, 2.022, -8.962], [2.099, 6.317, -8.998], [0.0, 6.372, -7.501], [-4.247, 6.372, -7.501], [-4.247, 10.62, -7.501], [0.0, 2.124, -7.501], [0.0, 8.496, -6.048], [-4.247, 8.496, -6.048], [0.0, 0.0, -6.048], [0.0, 4.248, -6.048], [-2.124, 8.496, -4.501], [-6.371, 8.496, -4.501], [2.124, 4.248, -4.501], [-2.124, 4.248, -4.501], [-2.124, 6.372, -2.952], [-2.124, 10.62, -2.952], [2.124, 2.124, -2.952], [2.124, 6.372, -2.952], [0.0, 6.372, -1.5], [-4.247, 6.372, -1.5], [-4.247, 10.62, -1.5], [0.0, 2.124, -1.5], [0.0, 8.496, -0.047], [-4.247, 8.496, -0.047], [0.0, 0.0, -0.047], [0.0, 4.248, -0.047], [-2.124, 8.496, 1.5], [-6.371, 8.496, 1.5], [2.124, 4.248, 1.5], [-2.124, 4.248, 1.5], [-2.124, 6.372, 3.048], [-2.124, 10.62, 3.048], [2.124, 2.124, 3.048], [2.124, 6.372, 3.048], [0.0, 6.372, 4.501], [-4.247, 6.372, 4.501], [-4.247, 10.62, 4.501], [0.0, 2.124, 4.501], [0.0, 8.496, 5.954], [-4.247, 8.496, 5.954], [0.0, 0.0, 5.954], [0.0, 4.248, 5.954], [-2.124, 8.496, 7.501], [-6.371, 8.496, 7.501], [2.124, 4.248, 7.501], [-2.124, 4.248, 7.501], [-2.077, 6.368, 9.067], [-2.023, 10.626, 9.024], [2.061, 2.12, 9.043], [2.04, 6.368, 9.046], [-4.202, 10.652, 10.319], [-0.103, 2.039, 10.452], [-4.202, 6.444, 10.565], [0.013, 6.307, 10.638], [-4.291, 12.63, 11.887], [-4.198, 8.736, 11.956], [-4.247, 4.315, 12.123], [-0.068, 3.989, 12.104], [-2.088, 6.466, 12.414], [-6.4, 9.136, 13.402], [2.12, 3.124, 13.517], [-2.176, 8.951, 13.732], [-2.152, 4.137, 13.84], [2.813, 5.648, 14.517], [-4.161, 6.723, 14.916], [-3.52, 11.439, 15.137], [-0.442, 7.13, 15.281], [-0.165, 3.667, 16.063], [-6.234, 10.088, 16.235], [-0.358, 0.791, 17.091], [-2.022, 8.819, 18.064], [-5.446, 7.998, 19.074], [-4.518, 11.525, 19.022], [0.415, 2.262, 19.414], [1.42, 5.885, 18.387], [-2.528, 5.285, 18.467], [-3.219, 9.968, 21.794], [-6.91, 9.48, 22.747], [2.323, 4.484, 21.833], [-1.347, 3.887, 21.932], [-0.529, 7.276, 21.172], [-3.904, 6.339, 21.692], [-4.809, 11.626, 25.246], [-0.342, 2.439, 25.117], [0.608, 5.958, 24.452], [-2.93, 4.949, 25.222], [-2.094, 8.491, 24.866], [-5.057, 7.683, 24.579]]}}], "notes_on_the_results": {"notes": ["in cells 1, 2 and 3 the two interfaces together are rich in the semiconductor's anions, as the search could choose among a face's endings and add atoms; a real contact with fewer to draw on could have another barrier", "in cell 2 none of the contact's atoms is clear of the semiconductor's, so the Fermi level is the reacted layer's, which needn't be a metal", "at electron barriers under 0.10 eV the Fermi level is inside r²SCAN's own conduction band, whose electrons may hold the barrier up", "in all of its cells the two crystals have mixed, so the interface isn't abrupt: the barrier there is that of the mixed layer found, and not of the contact's own crystal and face, and the interface energy includes the heat of that reaction, as far as this thin cell and short search let it go", "the search could add or remove atoms at the chemical potentials given, as if from a reservoir, and the interface energy includes what that gained; had the two crystals been their only source, with pure elements left over or the alloy's proportions shifted, the same cells would give −0.46 J/m², or less if those elements reacted in turn", "in cell 1 the thin contact has sheared, changed its structure or lost its order, as most atoms in its middle have left its crystal's sites, and the interface energy includes what that gained", "along (001) this ordered alloy is a stack of pure planes, and the search tried only three of each face's four endings, so which parent compound's layer meets the contact, and a surplus of up to a plane, may come from that limit or from only a slight preference"]}, "run_times": ["structure search with the learned potential PET-MAD, 3 runs (50 to 126 atoms): 275 to 519 s each on 16 vCPUs (AMD EPYC, Intel Xeon).", "r²SCAN relaxation in our DFT code, 3 runs (50 to 126 atoms): 24 to 182 s each on 16 vCPUs (AMD EPYC).", "r²SCAN single point in our DFT code (126 atoms): 554 s on 16 vCPUs (AMD EPYC).", "r²SCAN single point in our DFT code, 2 runs (50 to 107 atoms): 52 to 115 s each on 16 vCPUs (Intel Xeon)."]}